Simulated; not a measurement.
{"formula": "MgHg2CdTe4", "space_group": "I-42m", "property": "point defect", "of": {"defect": "In on Cd's site"}, "method": {"name": "r²SCAN+rVV10 supercell at one k-point, searched from several starting structures in PBEsol, corrected for its size, and set against HSE06's band edges", "program": "VASP 6.6.1, with our DFT code for the band edges and the permittivity, and pydefect 0.10.1 for the correction", "known_error": "Twenty donors' levels were 0.15 eV from measured ones on average, but the seven deeper than 0.1 eV were 0.4 off and the worst 1.4; formation energies were 0.5 eV off for Schottky and Frenkel pairs, nearly all in halides, and a like calculation of neutral oxygen vacancies was 0.8 eV off."}, "notes": ["Charges from +1 to −1 were calculated, in a supercell of 48 atoms whose images lie 12.2 Å apart. There, at one mean-value k-point, away from Γ, VASP relaxed nine defect structures with PBEsol, and then, with r²SCAN+rVV10, the best at each charge that the defect held. A relaxation stops, often at its first step in the second functional, once it is predicted to gain under 4 meV more in the first or 8 meV in the second, and that gain is counted. One that runs out of steps may have up to 50 meV left. The size correction (after Kumagai and Oba) uses a static permittivity of 13.0 to 15.5 by axis.", "Only the nearest neighbours are listed, so longer bonds may be left out.", "The remaining notes are on the crystal's structure and ground state.", "The ground state's two gaps alone don't show whether spin–orbit coupling has inverted the bands.", "Without spin–orbit coupling, a narrow gap in r²SCAN+rVV10 of a compound of Sb, Te, Hg or Tl can be too wide as well as too narrow.", "With spin–orbit coupling a gap in r²SCAN+rVV10 is usually too narrow, unless the bands are inverted, so it needn't be nearer the real one than the gap without."], "caution": "Some of these results are doubtful; see the notes after them.", "structure": {"cell": {"a": 6.513, "c": 12.954}, "sites": [["Mg", "2a", 0, 0, 0], ["Hg", "4d", 0, 0.5, 0.25], ["Cd", "2b", 0, 0, 0.5], ["Te", "8i", 0.2475, 0.2475, 0.1231]], "relaxed_in": "r²SCAN+rVV10", "starting_structure": "a calculated one from the Alexandria database"}, "values": {"host_band_gap_eV": 1.11, "stable_charges": [1, 0], "transition_levels": [{"charges": "+1/0", "above_valence_band_eV": 1.11, "below_conduction_band_eV": 0.01, "kind": "shallow donor"}], "formation_energy_with_fermi_level_at_valence_band_top_eV": {"+1": -0.64, "0": 0.47}, "formation_energy_with_fermi_level_in_mid_gap_eV": -0.08, "growth_for_these_energies": {"favours_the_defect": "most", "chemical_potentials_from_elements_at_0_K_eV": {"In": -0.71, "Cd": -0.71}, "in_equilibrium_with": ["the phases into which the crystal would decompose, in its place", "elemental Hg", "solid CdTe from the Materials Project", "solid HgTe from the Materials Project", "solid Hg₅In₂Te₈ from the Materials Project"]}}, "ground_state": {"method": "r²SCAN+rVV10", "program": "our DFT code", "energy_above_hull_meV_per_atom": 11, "magnetic_order": "none"}, "notes_on_the_results": {"notes": ["Aligned by the mean electrostatic potential, HSE06's valence-band top lies 0.22 eV below r²SCAN+rVV10's, and its conduction-band bottom 0.18 eV above r²SCAN+rVV10's, whose gap is 0.71 eV with the supercell's settings. These values leave out spin–orbit coupling, which narrows the ground state's gap by 0.24 eV. Unless it is said below, a deep level stays put while those edges move, so its depth changes by that edge's shift.", "The level (+1/0) is shallow: no deeper state of its electron was found by a search that began in PBEsol, and a hydrogen-like model with a calculated band mass of 0.093 free-electron masses binds it by under 0.01 eV.", "At a charge of +1, it has 4 Te at 2.83 Å, where Cd had 4 Te at 2.82 Å.", "These energies put the crystal 11 meV per atom above its competing phases of other formulas, which is within the functional's error, so it is taken as level with them, which narrows the chemical potentials' range or fixes them.", "At a charge of −1 the extra electrons spread widely from each of the search's usual starting structures that settled in PBEsol, whose conduction band lies too low. So two distorted starting structures were relaxed again at a k-point where that band lies 0.48 eV higher. The lowest structure that kept those electrons localised was relaxed in r²SCAN+rVV10 at the usual k-point, and kept them there too.", "With the Fermi level at the valence-band top, the formation energy is 2.54 eV at a charge of −1. By these runs that charge is never stable, and in a larger cell the defect may not keep it.", "With the Fermi level less than 0.64 eV above the valence-band top its energy is below zero, so it would form until it had pushed the Fermi level back."]}, "run_times": {"this_property": ["Our DFT code, r²SCAN single point, 2 runs (8 atoms): 9 s (32 k-points) and 15 s (147 k-points) on 4 vCPUs (AMD EPYC).", "Our DFT code, r²SCAN single point with band energies, 3 runs (8 atoms, 75 k-points): from 11 s (bands at 3 k-points) to 27 s (bands at 61 k-points) on 4 vCPUs (AMD EPYC), summing to 50 s.", "Our DFT code, HSE06 single point (8 atoms, 75 k-points): 44 s on 16 vCPUs (AMD EPYC).", "Our DFT code, r²SCAN DFPT Γ-point phonons, permittivity and Born charges with their ground state (8 atoms, 147 k-points, further k-points of its own for the field's response): 89 s on 16 vCPUs (AMD EPYC).", "pydefect, finite-size charge corrections, 9 runs: 2 to 4 s each on 4 vCPUs (Intel Xeon), summing to 23 s.", "Its runs, timed or not, include those on the perfect crystal, and any on an element, but not those behind its hull of competing phases."]}}